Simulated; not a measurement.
{"series": "Capture at the levels of Rh_C in diamond", "what_changes": "the charge", "about": "These values are gathered from the members' own records, and the series may have further members that aren't given here. A pair of members is compared in the methods that have both. The methods disagree on it if two put it in opposite orders, each by more than any stated margin, and it's otherwise too close to tell if one is within that margin. Signs are counted likewise. A percentage is null where the mean size is within the margin. Agreement between methods doesn't show that they're right.", "quantities": [{"quantity": "the level above the valence band, in eV", "methods_and_checks": ["DFT, in supercells of 120 to 224 sites, with the screened hybrid HSE06, r²SCAN with 1/ε∞ of exact exchange (DD-r²SCAN), the middle-range hybrid HISS and plain r²SCAN. Each has its own band edges and its own curves, along the line between the two charges' minima. A small v is a vacancy. HSE06's levels passed their lab check, missing 55 measured ones, mostly in Si, Ge and GaN, by 0.13 eV on average (10% of the gap), while HISS's and r²SCAN's failed it. HSE06's differences within a host missed by 0.14 eV, nearly their own mean size, its only three in oxides were about 0.4 eV too shallow, and no gate oxide or silicon nitride was checked."], "members": [{"member": "(+1/0)", "HSE06": 2.87, "DD-r²SCAN": 3.01, "HISS": 3.16, "r²SCAN": 2.47}, {"member": "(0/-1)", "note": "Its own record has further notes.", "HSE06": 4.2, "DD-r²SCAN": 4.41, "HISS": 4.59, "r²SCAN": 3.77}], "agreement": {"margin": 0.03, "all methods": {"on_each_member's_sign": {"agree": 2, "disagree": 0}, "on_each_pair's_order": {"agree": 1, "disagree": 0}}, "DD-r²SCAN against HSE06": {"on_each_member's_sign": {"agree": 2, "disagree": 0}, "on_each_pair's_order": {"agree": 1, "disagree": 0}, "mean_difference": 0.175, "mean_absolute_difference_as_percent_of_the_mean_size": 5.0, "mean_absolute_difference_in_changes_between_members_as_percent_of_their_mean_size": 5.3}, "HISS against HSE06": {"on_each_member's_sign": {"agree": 2, "disagree": 0}, "on_each_pair's_order": {"agree": 1, "disagree": 0}, "mean_difference": 0.34, "mean_absolute_difference_as_percent_of_the_mean_size": 9.6, "mean_absolute_difference_in_changes_between_members_as_percent_of_their_mean_size": 7.5}, "r²SCAN against HSE06": {"on_each_member's_sign": {"agree": 2, "disagree": 0}, "on_each_pair's_order": {"agree": 1, "disagree": 0}, "mean_difference": -0.415, "mean_absolute_difference_as_percent_of_the_mean_size": 11.7, "mean_absolute_difference_in_changes_between_members_as_percent_of_their_mean_size": 2.3}}}, {"quantity": "the mean of the two charges' relaxation energies, in eV", "methods_and_checks": ["DFT, in supercells of 120 to 224 sites, with the screened hybrid HSE06, r²SCAN with 1/ε∞ of exact exchange (DD-r²SCAN), the middle-range hybrid HISS and plain r²SCAN. Each has its own band edges and its own curves, along the line between the two charges' minima. A small v is a vacancy. These missed their lab check: 20 in HSE06, mostly in GaN, were too large by 0.17 eV on average (53% of their mean), as an offset and not a factor, though changes within a host were good to 28%."], "members": [{"member": "(+1/0)", "HSE06": 0.31, "DD-r²SCAN": 0.33, "HISS": 0.35, "r²SCAN": 0.28}, {"member": "(0/-1)", "note": "Its own record has further notes.", "HSE06": 0.3, "DD-r²SCAN": 0.31, "HISS": 0.34, "r²SCAN": 0.26}], "agreement": {"margin": 0.03, "all methods": {"on_each_member's_sign": {"agree": 2, "disagree": 0}, "on_each_pair's_order": {"agree": 0, "disagree": 0, "too_close_to_tell": 1}}, "DD-r²SCAN against HSE06": {"on_each_member's_sign": {"agree": 2, "disagree": 0}, "on_each_pair's_order": {"agree": 0, "disagree": 0, "too_close_to_tell": 1}, "mean_difference": 0.015, "mean_absolute_difference_as_percent_of_the_mean_size": 4.9, "mean_absolute_difference_in_changes_between_members_as_percent_of_their_mean_size": null}, "HISS against HSE06": {"on_each_member's_sign": {"agree": 2, "disagree": 0}, "on_each_pair's_order": {"agree": 0, "disagree": 0, "too_close_to_tell": 1}, "mean_difference": 0.04, "mean_absolute_difference_as_percent_of_the_mean_size": 13.1, "mean_absolute_difference_in_changes_between_members_as_percent_of_their_mean_size": null}, "r²SCAN against HSE06": {"on_each_member's_sign": {"agree": 2, "disagree": 0}, "on_each_pair's_order": {"agree": 0, "disagree": 0, "too_close_to_tell": 1}, "mean_difference": -0.035, "mean_absolute_difference_as_percent_of_the_mean_size": 11.5, "mean_absolute_difference_in_changes_between_members_as_percent_of_their_mean_size": null}}}]}